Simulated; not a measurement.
{"formula": "MgAs2O6", "space_group": "P-31m", "property": "spin–orbit splittings at the band edges", "method": {"name": "r²SCAN with spin–orbit coupling", "program": "dft", "known_error": "In our tests on 11 semiconductors with no atom heavier than tellurium, r²SCAN's split-off energies were typically 5% under the measured ones (in Carrier and Wei, arXiv:cond-mat/0403409), while its gaps are usually too narrow, and its spin splittings have had only one test against measurement (Sakano et al., arXiv:1205.3005)."}, "notes": ["The bands, and so the gap, were made self-consistent with spin–orbit coupling, with no atom moved.", "The crystal has an inversion, which with time reversal keeps every level twofold, so no band's spins are split.", "Coordinates of k are in the reciprocal axes of the conventional cell.", "The remaining notes are on the crystal's structure and ground state.", "The gap in r²SCAN is typically 20 to 30% too narrow, by our tests."], "caution": "The crystal's structure or ground state is in some doubt; see the notes after the results.", "values": {"r²SCAN_gap_without_the_coupling_eV": 4.05, "r²SCAN_gap_with_the_coupling_eV": 4.05, "valence_top_at": "near k = (0.29, 0, 0)", "conduction_bottom_at": "Γ", "valence_spin_splitting_meV": 0, "valence_spin_splitting_coefficient_α_eV_Å": 0, "conduction_spin_splitting_meV": 0, "conduction_spin_splitting_coefficient_α_eV_Å": 0}, "structure": {"cell": {"a": 4.772, "c": 4.546}, "sites": [["Mg", "1a", 0, 0, 0], ["As", "2d", "1/3", "2/3", 0.5], ["O", "6k", 0.3631, 0, 0.2774]], "relaxed_in": "r²SCAN", "starting_structure": "a calculated one, made by putting other elements into a structure from the Materials Project or the Crystallography Open Database and relaxing it with the learned potential PET-OMat"}, "ground_state": {"method": "r²SCAN", "program": "dft", "energy_above_hull_meV_per_atom": 0, "magnetic_order": "none"}, "notes_on_the_results": {"notes": ["Without the coupling, neither edge is a threefold level that lies clear of the other bands, so no split-off energy is given.", "The remaining notes are on the crystal's structure and ground state.", "Learned potentials relaxed some other structures of this formula and put them higher, and DFT didn't calculate them, so one may still be lower."]}, "run_times": {"this_property": ["r²SCAN+SOC single point with band energies (9 atoms, 5×5×5 k-mesh, with a search for the band edges over many further k-points): 7 s on 16 vCPUs (AMD EPYC)."]}}